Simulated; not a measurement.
{"material": "amorphous SiO₂/largely crystalline HfO₂ with an oxide layer of 75% Sc and 25% Mo", "family": "dipole layers between amorphous silica and largely crystalline hafnia", "design": {"dopant": "Sc", "codopant": "Mo", "share": 25}, "added_cations_1e14_per_cm2": {"Mo": 1.81, "Sc": 5.44}, "method": "Learned potentials made this structure. NEP89 quenched the two films, and PET-MAD relaxed them, and then, with every mass set to 25 u, melted the middle of the stack at 5000 K, held it at 3200 K for 4.5 ps, cooled it to 1400 K in 9 ps and then to 100 K, and relaxed it. r²SCAN at 500 eV (PAW, Γ point, dipole correction) then relaxed it for up to 12 steps, towards 0.12 eV/Å. Atoms tagged 0 stayed where the potentials put them, and those tagged 2 moved as one body. The undoped stacks' and crystalline oxides' values were calculated beforehand in the DFT code, with the same PAW files. A threshold shift is the vacuum step of a blank, which is the same stack with a layer of HfO₂, less this stack's.", "check_against_measurements": "This method missed its check: for six elements, differences between mean shifts were 0.32 V off, where 0.25 was allowed and predicting no change gives 0.44. That supports a large change's direction, and not its size. The other quantities are unchecked. No measured shift was compared for Mo. Measured with Sc alone, in other stacks: −0.05 V for a whole film of its oxide, with fixed charge taken out (Adachi et al., ECS Transactions 11(4), 157, 2007).", "limits": "There is no silicon channel, gate metal or fixed charge, and the layer was put at the interface by hand. The potentials have no explicit long-range electrostatics. PET-MAD's energies favour large dipoles more than r²SCAN's do, so it probably exaggerates differences between layers. The slab's free faces can set its gap. The melt's height is fixed by an assumed volume for each oxide, which the added thickness mostly repeats.", "note": "This is one small glass. Its step scatters from glass to glass by 0.6 to 1.2 V, depending on the layer, so only the mean of many is a prediction. A state's shares are as the DFT code divides it among the atoms, and another division would give other shares.", "zero_of_the_shifts": "The blank only adds HfO₂ to HfO₂, which should shift nothing, yet its vacuum step lies 0.26 ± 0.05 V from that of the stack with no layer, for an unknown cause. So the zero of these shifts is unsure by about that much, and those from the blank were mostly more negative than the measured ones. This layer's mean shift is negative from the blank and positive from the stack with no layer, so the calculation doesn't show which way it moves a threshold.", "threshold_shift_of_all_cells_V": {"mean": -0.052, "standard_error": 0.078, "cells": 125, "mean_from_the_stack_with_no_layer": 0.204}, "r2SCAN": {"vacuum_step_hafnia_less_silica_eV": -2.722, "slab_gap_eV": 2.401, "highest_filled_state_shares": {"Si": 0.04, "O": 0.95, "Hf": 0.0, "Sc": 0.01, "Mo": 0.0}, "lowest_empty_state_shares": {"Si": 0.0, "O": 0.4, "Hf": 0.04, "Sc": 0.02, "Mo": 0.53}, "threshold_shift_V": 0.87, "largest_force_left_eV_per_angstrom": 0.093, "dopants": {"Mo": {"effective_coordination_number": 3.96, "oxygen_bond_angstrom": 1.801, "share_of_its_oxygens_on_Si": 0.0, "share_of_its_oxygens_on_Hf": 0.5}, "Sc": {"effective_coordination_number": 4.45, "oxygen_bond_angstrom": 2.06, "share_of_its_oxygens_on_Si": 0.43, "share_of_its_oxygens_on_Hf": 0.35}}, "Si_O_Si_bridges": 37, "oxygens_on_one_Si": 22, "O_O_bonds": 0}, "structure_from_the_learned_potentials": {"cell_angstrom": [10.5, 10.5, 29.0], "elements": "Si Si Si O O O O O Si O O O O O O O O O Si O Si O O O Si O O O O O Si O Si O O Si Si O Si Si Si O O O Si O O O Si O O Si O Si Si O O O O O O O O Si O O O Si Si O Si Si Hf O O Hf Hf O Hf O O O O O O Hf O Hf O Hf Hf O O Hf Hf O O O O Hf O O Hf O O O O Hf Hf Hf O Hf O O O O O Hf O O O O O Hf O Hf Hf O Hf O O O Hf O Hf O O O O O Hf O O O O O O Sc O O Mo Mo O Sc O O O O Sc O O Sc O Sc O Sc O", "tags": "10100011001001011011010010101011010110001111011001101101000110010101100012212221222112122222121212221112112111221111212111212122111122222121112111111111111111111111111", "positions_angstrom": [[3.694, 1.139, 9.224], [5.356, 6.507, 5.774], [6.53, 3.794, 12.357], [4.18, 5.397, 5.613], [1.628, 4.806, 5.541], [1.114, 8.47, 7.708], [4.112, 5.285, 10.201], [1.072, 8.895, 15.018], [8.049, 5.33, 5.985], [6.78, 2.412, 8.438], [8.561, 9.214, 11.898], [6.089, 2.103, 5.921], [2.906, 4.525, 7.837], [3.674, 6.893, 13.471], [0.042, 10.028, 5.909], [8.044, 4.095, 11.953], [3.666, 4.471, 14.982], [6.75, 5.894, 5.18], [2.977, 5.589, 9.083], [4.995, 0.972, 10.162], [1.043, 8.726, 6.115], [8.229, 6.643, 11.705], [2.514, 9.02, 5.556], [9.442, 9.755, 8.242], [1.264, 1.372, 9.236], [4.476, 9.098, 7.46], [5.504, 7.853, 9.706], [7.927, 3.803, 6.494], [2.331, 4.952, 12.531], [8.487, 1.21, 6.691], [8.874, 5.251, 11.228], [0.252, 1.378, 10.451], [0.017, 8.71, 8.865], [8.675, 7.852, 14.092], [3.513, 2.834, 5.9], [1.702, 8.589, 11.475], [6.396, 1.855, 9.949], [0.571, 7.324, 5.455], [4.574, 1.642, 6.273], [4.758, 7.742, 8.294], [10.276, 7.83, 18.797], [2.62, 2.387, 9.638], [2.405, 0.152, 9.049], [7.679, 1.091, 10.493], [0.358, 5.767, 5.894], [9.069, 1.361, 13.154], [0.674, 9.139, 10.281], [5.62, 6.753, 7.356], [9.351, 6.058, 8.42], [1.599, 5.584, 9.975], [8.864, 5.061, 9.603], [4.083, 9.208, 5.879], [3.952, 2.469, 13.071], [6.162, 5.677, 16.81], [9.804, 0.37, 7.113], [9.666, 7.406, 9.21], [4.896, 7.964, 5.154], [0.142, 5.61, 7.515], [4.504, 1.344, 7.878], [5.945, 3.049, 10.985], [10.346, 4.949, 11.776], [0.369, 1.413, 7.818], [4.37, 0.25, 5.455], [2.094, 9.859, 14.134], [9.456, 5.36, 5.159], [7.506, 6.034, 17.684], [3.315, 7.041, 8.46], [1.243, 5.693, 11.574], [7.915, 7.938, 12.636], [8.207, 6.273, 7.306], [3.06, 4.377, 6.213], [7.349, 2.369, 6.902], [4.946, 4.956, 19.779], [9.93, 5.162, 23.79], [6.434, 7.969, 23.845], [8.126, 0.232, 19.639], [1.184, 9.12, 23.414], [9.932, 10.412, 23.791], [8.181, 3.87, 23.418], [6.388, 1.01, 20.31], [1.182, 7.65, 22.023], [1.181, 5.126, 21.831], [2.931, 5.162, 23.785], [6.651, 9.436, 18.818], [1.478, 5.719, 17.927], [2.932, 1.286, 22.315], [9.974, 1.078, 20.172], [8.184, 9.119, 23.418], [6.429, 2.72, 23.846], [6.431, 1.283, 22.32], [1.182, 3.87, 23.413], [8.18, 2.399, 22.032], [5.914, 6.602, 15.561], [2.933, 6.536, 22.315], [9.682, 8.671, 15.542], [4.691, 10.376, 21.833], [3.033, 5.963, 20.003], [2.933, 7.972, 23.841], [4.688, 5.126, 21.833], [4.683, 3.87, 23.416], [9.816, 4.346, 18.697], [6.402, 1.114, 15.829], [8.117, 5.309, 19.388], [8.183, 7.649, 22.029], [7.647, 1.248, 18.004], [5.092, 9.129, 16.396], [8.181, 5.123, 21.835], [2.922, 2.103, 18.157], [4.804, 10.118, 19.752], [1.077, 4.846, 19.665], [4.685, 7.65, 22.027], [9.93, 1.284, 22.318], [9.504, 0.196, 15.656], [2.921, 0.667, 20.013], [9.684, 2.928, 15.711], [6.78, 3.86, 19.273], [8.182, 10.374, 21.836], [0.552, 1.409, 16.046], [6.432, 5.16, 23.792], [1.352, 8.317, 18.965], [7.714, 9.141, 16.382], [1.346, 0.617, 17.828], [1.181, 10.375, 21.831], [9.25, 0.494, 11.47], [9.935, 7.972, 23.841], [3.05, 7.059, 18.13], [4.686, 9.12, 23.416], [1.18, 2.399, 22.024], [1.015, 10.343, 19.65], [3.971, 8.5, 19.095], [4.833, 5.864, 17.919], [3.088, 6.968, 16.063], [6.434, 6.534, 22.319], [4.683, 2.401, 22.026], [9.932, 6.535, 22.317], [6.433, 10.41, 23.794], [2.934, 10.413, 23.784], [6.448, 6.27, 20.252], [2.93, 2.722, 23.839], [1.906, 3.174, 19.525], [5.989, 2.545, 17.812], [0.994, 5.499, 15.016], [9.933, 2.722, 23.843], [9.917, 6.645, 19.933], [5.414, 4.952, 12.467], [6.662, 2.92, 13.745], [9.606, 9.236, 19.316], [8.21, 1.886, 14.753], [9.914, 7.562, 17.259], [1.529, 3.036, 16.879], [6.397, 10.087, 16.973], [2.725, 5.857, 14.633], [1.801, 0.878, 14.684], [5.004, 8.045, 14.488], [6.267, 7.987, 12.827], [4.452, 3.147, 19.099], [6.292, 4.061, 16.5], [0.992, 7.226, 12.04], [3.808, 3.765, 11.677], [4.175, 2.486, 16.642], [3.639, 9.489, 14.241], [0.215, 4.475, 16.66], [1.515, 9.768, 12.59], [4.817, 2.687, 14.729], [4.854, 0.7, 18.097], [4.808, 7.037, 11.345], [3.207, 8.219, 11.124]]}, "structure_after_r2SCAN": {"cell_angstrom": [10.5, 10.5, 29.0], "elements": "Si Si Si O O O O O Si O O O O O O O O O Si O Si O O O Si O O O O O Si O Si O O Si Si O Si Si Si O O O Si O O O Si O O Si O Si Si O O O O O O O O Si O O O Si Si O Si Si Hf O O Hf Hf O Hf O O O O O O Hf O Hf O Hf Hf O O Hf Hf O O O O Hf O O Hf O O O O Hf Hf Hf O Hf O O O O O Hf O O O O O Hf O Hf Hf O Hf O O O Hf O Hf O O O O O Hf O O O O O O Sc O O Mo Mo O Sc O O O O Sc O O Sc O Sc O Sc O", "tags": "10100011001001011011010010101011010110001111011001101101000110010101100012212221222112122222121212221112112111221111212111212122111122222121112111111111111111111111111", "positions_angstrom": [[3.712, 1.083, 9.22], [5.356, 6.507, 5.774], [6.501, 3.703, 12.254], [4.18, 5.397, 5.613], [1.628, 4.806, 5.541], [1.114, 8.47, 7.708], [4.092, 5.302, 10.192], [1.052, 8.93, 14.911], [8.049, 5.33, 5.985], [6.78, 2.412, 8.438], [8.502, 9.132, 11.707], [6.089, 2.103, 5.921], [2.906, 4.525, 7.837], [3.671, 6.873, 13.296], [0.042, 10.028, 5.909], [8.016, 4.001, 11.852], [3.568, 4.459, 14.858], [6.75, 5.894, 5.18], [2.965, 5.594, 9.065], [5.023, 0.84, 10.13], [1.043, 8.726, 6.115], [8.076, 6.556, 11.598], [2.514, 9.02, 5.556], [9.442, 9.755, 8.242], [1.282, 1.379, 9.22], [4.476, 9.098, 7.46], [5.524, 7.864, 9.689], [7.927, 3.803, 6.494], [2.279, 4.931, 12.47], [8.487, 1.21, 6.691], [8.816, 5.2, 11.166], [0.265, 1.415, 10.427], [0.017, 8.71, 8.865], [8.685, 7.807, 13.91], [3.513, 2.834, 5.9], [1.702, 8.612, 11.419], [6.39, 1.777, 9.903], [0.571, 7.324, 5.455], [4.574, 1.642, 6.273], [4.758, 7.742, 8.294], [10.277, 7.755, 18.578], [2.668, 2.362, 9.657], [2.397, 0.137, 9.038], [7.697, 1.076, 10.469], [0.358, 5.767, 5.894], [9.112, 1.192, 13.071], [0.621, 9.187, 10.283], [5.62, 6.753, 7.356], [9.351, 6.058, 8.42], [1.577, 5.576, 9.946], [8.876, 5.007, 9.552], [4.083, 9.208, 5.879], [3.879, 2.445, 12.962], [6.139, 5.594, 16.576], [9.804, 0.37, 7.113], [9.689, 7.392, 9.228], [4.896, 7.964, 5.154], [0.142, 5.61, 7.515], [4.504, 1.344, 7.878], [5.882, 2.987, 10.893], [10.284, 5.007, 11.771], [0.369, 1.413, 7.818], [4.37, 0.25, 5.455], [2.082, 9.888, 14.036], [9.456, 5.36, 5.159], [7.505, 5.916, 17.434], [3.315, 7.041, 8.46], [1.196, 5.707, 11.528], [7.856, 7.894, 12.495], [8.207, 6.273, 7.306], [3.06, 4.377, 6.213], [7.349, 2.369, 6.902], [4.945, 4.894, 19.545], [9.951, 5.051, 23.56], [6.455, 7.858, 23.616], [8.144, 0.161, 19.406], [1.205, 9.009, 23.184], [9.953, 10.301, 23.561], [8.202, 3.758, 23.189], [6.408, 0.941, 20.089], [1.203, 7.539, 21.794], [1.202, 5.015, 21.602], [2.952, 5.051, 23.556], [6.662, 9.355, 18.622], [1.516, 5.662, 17.7], [2.953, 1.176, 22.086], [9.996, 0.983, 19.952], [8.205, 9.008, 23.189], [6.45, 2.608, 23.616], [6.452, 1.172, 22.091], [1.203, 3.759, 23.184], [8.201, 2.288, 21.802], [5.898, 6.533, 15.346], [2.954, 6.425, 22.086], [9.655, 8.63, 15.372], [4.712, 10.264, 21.603], [3.055, 5.906, 19.798], [2.954, 7.861, 23.611], [4.708, 5.016, 21.604], [4.704, 3.759, 23.186], [9.841, 4.296, 18.479], [6.38, 1.034, 15.67], [8.122, 5.229, 19.136], [8.204, 7.538, 21.8], [7.653, 1.175, 17.792], [5.041, 9.051, 16.284], [8.202, 5.012, 21.606], [2.9, 2.061, 17.961], [4.815, 10.046, 19.528], [1.106, 4.799, 19.435], [4.706, 7.54, 21.798], [9.951, 1.173, 22.089], [9.468, 0.144, 15.582], [2.93, 0.606, 19.822], [9.656, 2.894, 15.535], [6.79, 3.788, 19.027], [8.202, 10.263, 21.606], [0.513, 1.376, 15.893], [6.452, 5.049, 23.563], [1.35, 8.242, 18.728], [7.67, 9.032, 16.149], [1.356, 0.564, 17.642], [1.202, 10.264, 21.602], [9.285, 0.393, 11.352], [9.956, 7.861, 23.612], [3.062, 7.015, 17.878], [4.707, 9.009, 23.187], [1.201, 2.288, 21.795], [1.043, 10.252, 19.425], [3.95, 8.447, 18.899], [4.829, 5.801, 17.693], [3.094, 7.002, 15.841], [6.454, 6.423, 22.09], [4.704, 2.29, 21.797], [9.952, 6.424, 22.088], [6.454, 10.299, 23.565], [2.954, 10.302, 23.555], [6.468, 6.183, 20.026], [2.951, 2.611, 23.61], [1.929, 3.132, 19.35], [5.977, 2.46, 17.604], [0.938, 5.558, 14.852], [9.954, 2.611, 23.613], [9.928, 6.581, 19.722], [5.384, 4.841, 12.444], [6.645, 2.776, 13.596], [9.608, 9.158, 19.089], [8.193, 1.803, 14.605], [9.897, 7.459, 17.052], [1.495, 3.0, 16.716], [6.386, 10.002, 16.779], [2.672, 5.845, 14.428], [1.803, 0.912, 14.561], [4.942, 8.026, 14.386], [6.226, 7.986, 12.744], [4.46, 3.082, 18.896], [6.226, 3.977, 16.262], [1.016, 7.244, 12.009], [3.758, 3.711, 11.556], [4.152, 2.425, 16.459], [3.614, 9.493, 14.132], [0.183, 4.444, 16.441], [1.497, 9.807, 12.504], [4.793, 2.724, 14.576], [4.858, 0.64, 17.9], [4.789, 7.053, 11.29], [3.187, 8.264, 11.013]]}, "run_times": ["melt and quench of 2 cells with the learned potential PET-MAD, 64 runs (167 atoms): 2,486 to 5,265 s each on 4 vCPUs (AMD EPYC, Intel Xeon).", "r²SCAN relaxation, 127 runs (167 atoms): 100 to 968 s each on 16 vCPUs (AMD EPYC, Intel Xeon).", "HSE06 single point, 4 runs (167 atoms): 435 to 449 s each on 16 vCPUs (AMD EPYC)."]}